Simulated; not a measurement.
{"formula": "MgCr4S8", "space_group": "R-3m", "property": "plasma frequency and Fermi velocity", "method": {"name": "r²SCAN", "program": "The DFT code and BoltzTraP2 26.3.1", "known_error": "In our tests on 28 metals, its plasma frequencies missed the measured ones by 13% in the median and were mostly too high, most of all in the magnets Fe and FeSn, at 1.7 and 2.6 times the measured."}, "notes": ["BoltzTraP2 interpolated the bands from 670 irreducible k-points. The sums over the Fermi surface are at 300 K, without spin–orbit coupling. The plasma frequency is Drude's, unscreened. All electrons are taken to have one mean free path λ, which isn't calculated. Correlations that make electrons heavier are left out.", "These are the figures of the magnetic order that is given, and can change much with that order.", "The remaining notes are on the crystal's structure and ground state.", "Without a U, r²SCAN can turn an insulating sulfide or selenide with moments into a metal, as r²SCAN did GaV₄S₈ in our tests, though most such metals had no gap in HSE06 either.", "r²SCAN can give a metal moments that are too large, or that the real one lacks, and can choose the wrong order."], "caution": "The crystal's structure or ground state is in some doubt; see the notes after the results.", "values": {"plasma_frequency_eV": 1.33, "rms_fermi_velocity_1e5_m_per_s": 1.97, "resistivity_times_mean_free_path_1e-16_ohm_m2": 58.4, "lowest_plasma_frequency_eV": 1.08, "highest_plasma_frequency_eV": 1.44, "resistivity_times_mean_free_path_along_best_axis_1e-16_ohm_m2": 50.6, "resistivity_times_mean_free_path_along_worst_axis_1e-16_ohm_m2": 84.4, "spin_polarisation_of_current_percent": 96}, "structure": {"cell": {"a": 6.962, "c": 16.999}, "sites": [["Mg", "3a", 0, 0, 0], ["Cr", "3b", 0, 0, 0.5], ["Cr", "9e", 0.5, 0, 0], ["S", "6c", 0, 0, 0.2574], ["S", "18h", 0.1576, 0.8424, 0.5853]], "relaxed_in": "r²SCAN", "starting_structure": "a calculated one from the Materials Project"}, "ground_state": {"method": "r²SCAN", "program": "dft", "energy_above_hull_meV_per_atom": 96, "magnetic_order": "ferromagnetic"}, "notes_on_the_results": {"notes": ["The plasma frequency is 1.44 eV in the ab plane and 1.08 along c, with a root mean square of 1.33.", "The resistivity times λ is 50.6 × 10⁻¹⁶ Ω m² in the ab plane and 84.4 along c, with a harmonic mean of 58.4.", "The mean plasma frequency is 1.32 eV for the majority spin and 0.18 eV for the minority spin, which add in squares. In these sums the two spins have 0.31 and 0.01 states per eV and atom, with root-mean-square velocities of 1.98 and 1.59 × 10⁵ m/s. With one relaxation time, the current's spin polarisation is 96%, in favour of the majority spin.", "The remaining notes are on the crystal's structure and ground state.", "Another structure of this formula, one from the Materials Project in space group F-43m, lies 15 meV per atom below the crystal."]}, "run_times": {"this_property": ["r²SCAN single point with band energies, 8 runs (13 atoms, 7×7×7 k-mesh, spin-polarised): from 13 s (bands at 44 k-points) to 43 s (bands at 320 k-points) on 16 vCPUs (AMD EPYC), summing to 4.2 min.", "BoltzTraP2, band interpolation and Boltzmann transport, 4 runs (13 atoms, 9 bands): from 3 s (231 irreducible k-points) to 6 s (670 irreducible k-points) on 4 vCPUs (AMD EPYC), summing to 17 s.", "Together these used 68 vCPU-minutes."]}}